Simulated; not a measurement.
{"formula": "CuAl", "space_group": "Pmmn", "property": "relaxed structure and formation energy", "method": {"name": "r²SCAN", "program": "dft", "known_error": "On alloys and other crystals with few anions or none in our tests, it missed measured formation enthalpies by 0.05 eV per atom and volumes by 1.5% on average. Its competing phases and elements may have used one too. Put on one zero, their energies agreed within 0.13 meV per atom in nine of ten, but about one magnetic run in fifty ended in another state."}, "notes": ["A learned potential took the relaxation's first steps, and DFT finished it. No distortion of lower symmetry was looked for, except any that an order of spins or orbitals brings, so the crystal may be unstable against one.", "The hull is built from a list of measured and predicted phases of these elements, in the same method. Most of those were relaxed by a learned potential and then loosely by DFT, which in a few left the potential's cell as it was.", "In our tests the cohesive energies of 22 transition metals missed by 0.4 eV per atom on average, and a compound carries its elements' errors in proportion.", "The states at the Fermi level are averaged over about 0.1 eV.", "The formation energy is relative to fcc Cu and fcc Al."], "structure": {"origin_choice": 2, "cell": {"a": 2.719, "b": 4.412, "c": 4.395}, "sites": [["Cu", "2a", 0.25, 0.25, 0.1004], ["Al", "2b", 0.25, 0.75, 0.3962]], "relaxed_in": "r²SCAN", "before_relaxation": {"source": "a calculated one from the Alexandria database", "space_group": "Pmmn", "origin_choice": 2, "cell": {"a": 2.759, "b": 4.429, "c": 4.459}, "sites": [["Cu", "2a", 0.25, 0.25, 0.1007], ["Al", "2b", 0.25, 0.75, 0.3952]]}}, "values": {"formation_energy_eV_per_atom": -0.154, "energy_above_hull_meV_per_atom": 83, "cohesive_energy_eV_per_atom": 3.9, "band_gap_eV": 0.0, "states_at_fermi_level_per_eV_per_atom": 0.18, "unenhanced_sommerfeld_coefficient_mJ_per_K2_per_mol_of_atoms": 0.43, "density_g_per_cm3": 5.7, "volume_Å3_per_atom": 13.18, "magnetic_order": "none", "dimensions_of_bonding": 3, "is_polar": false, "nearest_neighbours_Å": {"Cu–Al": 2.56}, "neighbours": {"Cu": "6 Al (2 at 2.56, 2 at 2.57 and 2 at 2.60 Å) and 6 Cu (2 at 2.72 and 4 at 2.74 Å) [anticuboctahedron]", "Al": "6 Cu (2 at 2.56, 2 at 2.57 and 2 at 2.60 Å) and 6 Al (2 at 2.72 and 4 at 2.75 Å) [anticuboctahedron]"}, "lowest_mixture_of_other_formulas": [{"formula": "Cu11Al9", "space_group": "C2/m", "share_of_atoms": 0.769, "formation_energy_eV_per_atom": -0.23, "structure_is_by_analogy": true}, {"formula": "CuAl2", "space_group": "Fm-3m", "share_of_atoms": 0.231, "formation_energy_eV_per_atom": -0.211, "structure_is_from": "the Materials Project"}], "energy_above_that_mixture_meV_per_atom": 71}, "measured": ["Measured on CuAl (C2/m): band gap 0 eV (metallic, no gap).", "Measured on CuAl (body-centered orthorhombic): band gap 0 eV (metallic, no gap).", "Measured on CuAl (body-centered orthorhombic): density 5.13 g/cm³.", "Measured on CuAl (η, C2/m): density 5.31 g/cm³.", "Measured on CuAl (C2/m): formation enthalpy -9.8 kcal/mol (298 K).", "Measured on CuAl (C2/m): formation enthalpy -9.5 kcal/mol, or -0.206 eV/atom (298 K).", "Measured on CuAl (C2/m): formation enthalpy -9.8 kcal/mol, or -0.212 eV/atom (298 K).", "Measured on AlCu (C2/m): volume 14.03 Å³/atom (diffraction)."], "notes_on_the_results": {"notes": ["The crystal lies 83 meV per atom above another structure of this formula, a measured one (COD 9017528) in space group C2/m. That structure has a formation energy of −0.238 eV per atom and 13.7 Å³ per atom, and is listed with 10 atoms in its primitive cell. On its own mesh of k-points, that structure's gap is zero in r²SCAN.", "No lower state came from starting with parallel spins."]}, "run_times": {"relaxation_and_ground_state": ["The learned potential PET-MAD, first guess at the structure, which DFT may not use (4 atoms): 11 s on 4 vCPUs (Intel Xeon).", "r²SCAN single point, 4 runs (4 atoms): from 7 s (160 k-points, spin-polarised) to 9 s (576 k-points, spin-polarised, light settings) on 4 vCPUs (AMD EPYC), summing to 32 s.", "r²SCAN relaxation (4 atoms, 648 k-points, 7 steps): 11 s on 4 vCPUs (AMD EPYC).", "r²SCAN relaxation (4 atoms, 3,872 k-points, 6 steps): 13 s on 16 vCPUs (AMD EPYC).", "r²SCAN single point with band energies (4 atoms, 882 k-points, bands at 642 k-points): 14 s on 4 vCPUs (AMD EPYC).", "Together these used 8.0 vCPU-minutes."]}}